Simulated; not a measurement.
{"formula": "Cd3(AsO4)2", "space_group": "P2_1/c", "property": "refractive index and optical absorption", "method": {"name": "r²SCAN by independent particles, moved to HSE06's gap, without excitons, local fields, phonons or spin–orbit coupling", "program": "dft", "known_error": "In our tests on 54 crystals with direct gaps over 1.2 eV, it missed the refractive index measured below the gap by 3% on average, while Abbe numbers were about a quarter too high, and absorption near the edge was often only half the measured."}, "notes": ["The onsets share the error of HSE06's gap. In our tests on 31 oxides and halides of Zn, Cd, Ga, In, Ge, Sn or Sb, HSE06's gap was nearly always narrower than the measured one, by 0.55 eV on average.", "The remaining notes are on the crystal's structure and ground state.", "The gap of an oxide of Zn, Cd, In or tetravalent Sn in r²SCAN is often half the real one."], "values": {"refractive_index_at_long_wavelengths": 1.82, "electronic_permittivity": 3.3, "refractive_index_at_589_nm": 1.85, "refractive_index_at_589_nm_by_polarisation": {"along b": 1.84, "at 39° from a": 1.84, "at 30° from c": 1.87}, "birefringence_at_long_wavelengths": 0.025, "birefringence_at_589_nm": 0.027, "abbe_number": 35, "onset_of_direct_absorption_at_1_per_μm_eV": 4.1, "onset_above_band_gap_eV": 0.59, "onset_of_direct_absorption_at_10_per_μm_eV": 4.99, "direct_absorption_at_589_nm_per_μm": 0, "efficiency_of_an_ideal_solar_cell_0.5_μm_thick_by_direct_absorption_percent": 0.1}, "structure": {"cell": {"a": 9.283, "b": 12.048, "c": 6.634, "beta": 98.36}, "sites": [["Cd", "4e", 0.0513, 0.1165, 0.1557], ["Cd", "4e", 0.2817, 0.0809, 0.666], ["Cd", "4e", 0.356, 0.692, 0.6305], ["As", "4e", 0.082, 0.6366, 0.8922], ["As", "4e", 0.3931, 0.0877, 0.187], ["O", "4e", 0.0764, 0.2043, 0.5972], ["O", "4e", 0.0787, 0.5669, 0.6697], ["O", "4e", 0.1204, 0.5624, 0.1089], ["O", "4e", 0.2115, 0.7345, 0.8759], ["O", "4e", 0.2644, 0.0761, 0.9812], ["O", "4e", 0.2921, 0.1341, 0.3617], ["O", "4e", 0.47, 0.5383, 0.7518], ["O", "4e", 0.477, 0.6813, 0.3457]], "relaxed_in": "r²SCAN", "starting_structure": "a measured one from the Crystallography Open Database"}, "ground_state": {"method": "r²SCAN", "program": "dft", "energy_above_hull_meV_per_atom": 0, "magnetic_order": "none"}, "notes_on_the_results": {"notes": ["Every transition is moved up by 1.15 eV, which makes the least direct gap 3.69 eV, as in HSE06. The band gap in HSE06 is 3.50 eV, and without phonons nothing is absorbed between the two.", "The transition across r²SCAN's least direct gap, at Γ, is weak: its Kane energy 2|p|²/m is 0.05 eV, as a mean over polarisations. The first transition at that point whose mean Kane energy is 1 eV or more lies 0.84 eV higher.", "Direct absorption that is under 1 per μm, but can still matter in a thick piece, begins at the least direct gap of 3.69 eV.", "Some polarisation reaches 1 per μm at 4.05 eV, and at 4.39 eV all of them do, a spread of 0.34 eV. The first polarisation lies at 15° from a and the last at 3° from c, 70° apart.", "Up to 11 eV, the mean ε₂, smoothed by 0.1 eV, has a peak of 2.3 at 8.3 eV."]}, "run_times": {"this_property": ["HSE06 single point with band energies (52 atoms, 12 k-points, bands at 7 k-points): 68 s on 32 vCPUs (AMD EPYC).", "r²SCAN single point with independent-particle optics (52 atoms, 24 k-points, 432 bands, k·p interpolation between the k-points): 85 s on 16 vCPUs (Intel Xeon).", "r²SCAN single point with independent-particle optics (52 atoms, 24 k-points, 1 k-point for the optics, 81 empty bands): 37 s on 16 vCPUs (AMD EPYC).", "Together these used 69 vCPU-minutes."]}}